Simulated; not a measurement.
{"formula": "CsBiSeS", "space_group": "R3m", "property": "orbital make-up of the electronic states", "method": {"name": "r²SCAN+rVV10, with Löwdin's projections of the states", "program": "our DFT code", "known_error": "In our tests on 61 crystals, our DFT code and VASP agreed within 0.05 eV on a centre and 1 point on a share nine times in ten, but another choice of orbitals often changes a share by 10 to 60% of itself, and typically moves a centre by 0.1 eV, or by 0.3 for an early metal's d and 0.7 for a metal's p."}, "notes": ["Our DFT code projects the states on free atoms' orbitals, made orthogonal by Löwdin's method, and our own script averages over energy, so counts and shares are approximate.", "A shell's centre is the mean energy of the middle 80% of its filled states, over all its element's atoms, and its marks are the means around their 10% and 90% points. Its count includes its share of the bonds, so a formally empty shell has one too.", "Energies are from the valence-band top, and states are counted down to −17 eV. A shell may have gaps between its marks, so its centre is a mean and needn't be a level. Weight in a distant band can pull a mark far out, and the centre too.", "The shares of the highest filled and the lowest empty state are means over any states that are degenerate with them. Those within 0.3 eV can differ, since a flatter band nearby can outweigh that state.", "The rest of the states lies in shells that aren't named, such as most elements' outer s, or in no orbital, as between the atoms. Most metals' empty p shells aren't projected on, so their neighbours' counts and shares take in part of that weight.", "The empty d shell of Cs isn't projected on, so the other atoms' shares take in part of that weight.", "These states are calculated without spin–orbit coupling, which would split Bi 6p, Cs 5p and Se 4p.", "The remaining notes are on the crystal's structure and ground state.", "Without spin–orbit coupling, the gap in r²SCAN+rVV10 of a compound of Pb, Bi or Po can be far wider than the real one, as it is in PbTe and Bi₂Te₃.", "With spin–orbit coupling a gap in r²SCAN+rVV10 is usually too narrow, so it needn't be nearer the real one than the gap without."], "structure": {"cell": {"a": 4.227, "c": 24.643}, "sites": [["Cs", "3a", 0, 0, 0], ["Bi", "3a", 0, 0, 0.4937], ["Se", "3a", 0, 0, 0.2276], ["S", "3a", 0, 0, 0.7654]], "relaxed_in": "r²SCAN+rVV10", "starting_structure": "a calculated one from the Open Quantum Materials Database"}, "values": {"filled_shells": {"Cs 5p": {"electrons_per_atom": 6.0, "centre_eV": -8.24, "lower_mark_eV": -8.7, "upper_mark_eV": -7.9}, "Bi 6s": {"electrons_per_atom": 2.0, "centre_eV": -9.59, "lower_mark_eV": -12.8, "upper_mark_eV": -2.8}, "Bi 6p": {"electrons_per_atom": 2.2, "centre_eV": null, "lower_mark_eV": null, "upper_mark_eV": -1.8}, "Se 4p": {"electrons_per_atom": 4.8, "centre_eV": -1.43, "lower_mark_eV": -3.9, "upper_mark_eV": -0.3}, "S 3p": {"electrons_per_atom": 4.9, "centre_eV": -1.61, "lower_mark_eV": -3.9, "upper_mark_eV": -0.3}}, "shares_within_0.3_eV_of_the_valence_band_top_percent": {"Se 4p": 43, "S 3p": 41, "Bi 6s": 12, "Bi 6p": 1, "the rest": 4}, "shares_within_0.3_eV_of_the_conduction_band_bottom_percent": {"Bi 6p": 67, "Se 4p": 7, "S 3p": 3, "the rest": 23}, "shares_of_the_highest_filled_state_percent": {"Se 4p": 43, "S 3p": 42, "Bi 6s": 12, "the rest": 3}, "shares_of_the_lowest_empty_state_percent": {"Bi 6p": 69, "Se 4p": 2, "the rest": 29}}, "ground_state": {"method": "r²SCAN+rVV10", "program": "our DFT code", "energy_above_hull_meV_per_atom": 3, "magnetic_order": "none"}, "notes_on_the_results": {"notes": ["Part of Bi 6p lies far down, among the s bands, which pull its lower mark down to −10.7 eV, and can pull its centre too, which comes out at −3.48 eV, so neither is given as a value.", "The highest energy at which Cs 5p holds most of the states is −7.48 eV, with no empty range between that and the next filled states."]}, "run_times": {"this_property": ["Our DFT code, r²SCAN+rVV10 single point with density of states (4 atoms, 7×7×7 k-mesh, 15×15×15 k-mesh for the density of states): 32 s on 16 vCPUs (Intel Xeon)."]}}